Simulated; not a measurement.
{"subject": "Segregation of W in place of Al to the coincidence interface of Al-terminated θ-CuAl2(001) with O-terminated α-quartz SiO2(0001)", "series": ["Guests in place of Al at the coincidence interface of Al-terminated θ-CuAl2(001) with O-terminated α-quartz SiO2(0001), in which the guest changes", "W in place of Al at the interfaces of CuAl2 (θ phase), in which the other material or the faces that meet changes"], "method": "Plane-wave PAW r²SCAN, at a cutoff of 540 eV, with no spin–orbit coupling, zero-point energy or entropy. The periodic cell has 175 sites and one guest for every 1.08 nm² of the interface, 8.5 Å from its images. Its size is fixed, and its second interface, whose atoms are held, is 12.2 Å away across the CuAl2. The learned potential PET-MAD proposed forms at the interface from 102 starts. r²SCAN relaxed 8 of those forms, mostly the likeliest to be lowest. The perfect crystal, in a cell of 96 sites, was searched likewise. Throughout, the perfect crystal included, the guest replaces one Al atom. It may prefer another sort of site, which isn't compared here. A guest beside a vacancy wasn't tried, and a large one may lie lower there. Nor was it tried on the sites of the SiO2 or inside that, where it may lie lower. Relaxations ran to 0.015 eV/Å, looser than the program's default, on 4 k-points with a Gaussian smearing of 0.25 eV. Each energy is a single point on 22 k-points, at a smearing of 0.15 eV, with a search for lower electronic states, extrapolated to no smearing. In those the program solves a few k-points and interpolates to the rest, which isn't its default, and the search's trials take a coarser mesh. The other cells' meshes are about as dense. The other methods are such single points on r²SCAN's lowest structures, scaled to their own volume of CuAl2: PBEsol (510 eV, lengths × 1.0011) and RPBE (510 eV, lengths × 1.0199). Neighbours are an element's atoms up to 1.25 times as far as its nearest. A Bader charge is left out where the program warned that the basins are ill-defined. A segregation energy is a form's energy less that of the guest's lowest form in the perfect crystal, so a negative one means that the interface binds it. Whether the guest would dissolve or precipitate isn't tested.", "known_errors": "In our tests on 6 cases at interfaces, twice the area moved the lowest segregation energy by 0.04 eV on average (8% of the mean size, and at most 0.11 eV), and the change in the work of separation by 0.07 eV on average (8% of the mean size, and at most 0.18 eV). Harder searches on other potentials found a form over 0.05 eV lower, in the bulk or at the interface, in none of 20 random cases, and on the faces in 4 of 20. None of those tests had a compound wire or SiO2. ", "lab_check": "Too few measurements could be compared to pass or fail our segregation energies at interfaces. Against the only one, a loosely measured enthalpy at Al's interface with Al₂O₃, r²SCAN bound the guest too weakly, by 57% of the measured size.", "clean_interface": {"method": "r²SCAN", "surface_cells_of_wire_and_partner": [3, 5], "angle_between_their_shortest_lattice_vectors_deg": 15.0, "wire_strain_percent": 0, "partner_principal_strains_percent": [3.5, -0.4], "wire_thickness_A": 12.2, "partner_thickness_A": 10.4, "wire_atoms_in_a_full_layer": 18, "wire_atoms_added_at_the_interface": 0, "wires_outer_layers": [{"atoms": 18, "spacing_from_the_partners_first_layer_A": 1.9}], "pairs_across_the_interface": {"Al-O": {"shortest_A": 1.76, "within_2.24_A": {"pairs_per_nm2": 16.7, "mean_A": 1.89}}, "Al-Si": {"shortest_A": 2.87}, "Cu-O": {"shortest_A": 3.07}, "Cu-Si": {"shortest_A": 4.09}}, "work_of_separation_J_m2": 5.77, "work_of_adhesion_against_a_perfect_face_J_m2": 5.77, "work_of_parting_one_layer_within_the_wire_J_m2": 2.42, "bonds_that_the_partners_bare_face_formed_A": {"O-O": [1.45, 1.6, 1.61, 1.61]}, "partner": "Every layer of it has distorted, by 0.38 to 1.07 Å.", "found_by": "learned potentials' searches over translations and the number of the wire's formula units, with the lowest forms relaxed in r²SCAN. The orientation and termination were chosen, and the interface was kept sharp."}, "in_the_perfect_crystal": [{"form": "in place of Al", "r²SCAN": {"site_without_the_guest": {"neighbours": "4 Cu at a mean 2.56 Å and 11 Al at a mean 3.04 Å", "Voronoi_volume_A3": 15.6}, "guest_off_that_site_A": 0.32, "guest_to_neighbours_A": {"Al": [2.56, 2.88, 2.89, 2.89, 2.89, 2.9, 2.9, 3.02, 3.02], "Cu": [2.71, 2.71, 2.72, 2.72]}, "guest_Voronoi_volume_A3": 15.6, "largest_move_of_the_host_A": 0.18, "guest_Bader_charge_e": -0.92}}], "at_the_interface": [{"form": "in place of Al, 3.4 Å from the plane", "such_places_per_nm2": 0.93, "r²SCAN": {"site_without_the_guest": {"neighbours": "4 Cu at a mean 2.55 Å and 10 Al at a mean 3.02 Å", "Voronoi_volume_A3": 16.0}, "guest_to_neighbours_A": {"Cu": [2.59, 2.59, 2.65, 2.7], "Al": [2.66, 2.7, 2.73, 2.81, 2.95, 2.95, 3.02, 3.02, 3.06]}, "guest_Voronoi_volume_A3": 15.2, "largest_move_of_the_host_A": 0.32, "segregation_energy_eV": -0.13}}, {"form": "in place of Al, 3.2 Å from the plane", "such_places_per_nm2": 0.93, "r²SCAN": {"site_without_the_guest": {"neighbours": "4 Cu at a mean 2.58 Å and 11 Al at a mean 3.06 Å", "Voronoi_volume_A3": 15.6}, "guest_off_that_site_A": 0.48, "guest_to_neighbours_A": {"Al": [2.52, 2.7, 2.82, 2.83, 2.84, 2.86, 2.89], "Cu": [2.58, 2.7, 2.76, 2.8]}, "guest_Voronoi_volume_A3": 15.5, "largest_move_of_the_host_A": 0.43, "segregation_energy_eV": -0.13}}, {"form": "in place of Al, 3.5 Å from the plane", "such_places_per_nm2": 0.93, "r²SCAN": {"site_without_the_guest": {"neighbours": "4 Cu at a mean 2.58 Å and 10 Al at a mean 3.03 Å", "Voronoi_volume_A3": 16.2}, "guest_to_neighbours_A": {"Cu": [2.54, 2.6, 2.66, 2.81], "Al": [2.63, 2.67, 2.72, 2.87, 2.87, 2.88, 2.9, 3.01, 3.17]}, "guest_Voronoi_volume_A3": 15.1, "largest_move_of_the_host_A": 0.61, "guest_Bader_charge_e": -1.43, "segregation_energy_eV": -0.01}}, {"form": "in place of Al, 3.4 Å from the plane", "such_places_per_nm2": 0.93, "r²SCAN": {"site_without_the_guest": {"neighbours": "4 Cu at a mean 2.59 Å and 9 Al at a mean 3.00 Å", "Voronoi_volume_A3": 16.3}, "guest_to_neighbours_A": {"Cu": [2.59, 2.61, 2.64, 2.73], "Al": [2.64, 2.69, 2.72, 2.86, 2.88, 2.99, 3.02, 3.11, 3.12]}, "guest_Voronoi_volume_A3": 15.3, "largest_move_of_the_host_A": 0.28, "segregation_energy_eV": 0.0}}, {"form": "in place of Al, 3.4 Å from the plane", "such_places_per_nm2": 0.93, "r²SCAN": {"site_without_the_guest": {"neighbours": "4 Cu at a mean 2.56 Å and 10 Al at a mean 3.05 Å", "Voronoi_volume_A3": 16.3}, "guest_to_neighbours_A": {"Cu": [2.61, 2.66, 2.66, 2.78], "Al": [2.67, 2.68, 2.85, 2.85, 2.88, 2.89, 2.94, 2.96, 3.1]}, "guest_Voronoi_volume_A3": 15.4, "largest_move_of_the_host_A": 0.52, "segregation_energy_eV": 0.0}}, {"form": "in place of Al, 3.5 Å from the plane", "such_places_per_nm2": 0.93, "r²SCAN": {"site_without_the_guest": {"neighbours": "4 Cu at a mean 2.51 Å and 9 Al at a mean 3.01 Å", "Voronoi_volume_A3": 15.8}, "guest_off_that_site_A": 0.54, "guest_to_neighbours_A": {"Cu": [2.59, 2.61, 2.67, 2.67], "Al": [2.6, 2.7, 2.77, 2.78, 2.79, 2.92, 3.23]}, "guest_Voronoi_volume_A3": 15.6, "largest_move_of_the_host_A": 0.67, "guest_Bader_charge_e": -1.16, "segregation_energy_eV": 0.06}}, {"form": "in place of Al, 3.3 Å from the plane (the roomiest site)", "such_places_per_nm2": 0.93, "r²SCAN": {"site_without_the_guest": {"neighbours": "4 Cu at a mean 2.59 Å and 8 Al at a mean 3.07 Å", "Voronoi_volume_A3": 17.8}, "guest_off_that_site_A": 0.31, "guest_to_neighbours_A": {"Cu": [2.6, 2.66, 2.7, 2.88], "Al": [2.66, 2.66, 2.83, 2.87, 2.91, 2.98, 3.01, 3.02]}, "guest_Voronoi_volume_A3": 17.0, "largest_move_of_the_host_A": 0.53, "segregation_energy_eV": 0.55}}, {"form": "in place of Al, 1.2 Å from the plane (the tightest site)", "such_places_per_nm2": 0.93, "r²SCAN": {"site_without_the_guest": {"neighbours": "1 O at a mean 1.93 Å, 2 Cu at a mean 2.55 Å and 7 Al at a mean 2.74 Å", "Voronoi_volume_A3": 13.5}, "guest_off_that_site_A": 0.39, "guest_to_neighbours_A": {"O": [2.28, 2.36], "Al": [2.53, 2.61, 2.62, 2.62, 2.66, 2.78, 2.96], "Cu": [2.64, 2.98], "Si": [2.98]}, "guest_Voronoi_volume_A3": 13.5, "largest_move_of_the_host_A": 0.47, "segregation_energy_eV": 0.62}}], "lowest_form": {"segregation_energy_eV": {"r²SCAN": -0.13, "PBEsol": -0.17, "RPBE": -0.21}, "agreement": "The methods agree on the sign. In r²SCAN, PBEsol and RPBE the interface binds the guest. They span 0.08 eV, or 38% of the largest."}, "cohesion": {"method": "The cell is parted between its two materials by 13 Å of vacuum, with a dipole correction, and relaxed. The change in the work of separation is the guest's energy on the faces less that in its lowest form at the interface (Rice and Wang's measure), so a positive one strengthens it and a negative one embrittles it. This is ideal brittle parting, with no plasticity, and it matters only as far as the guest gathers there. r²SCAN relaxed 6 of the potential's forms on the faces. The two materials stay joined at the cell's second interface.", "lab_check": "This sort missed its lab check, of the sign of a guest's effect on adhesion. With the guest in the lowest form that counted on either face, r²SCAN (in some cases r²SCAN+rVV10) had the right sign in 12 of 13 cases where it lowers a measured adhesion, and in 6 of 11 where it raises one (3 of 11 before we found values on oxides' faces unsound, and stopped counting them). With the guest kept on the wire's face those were 9 of 13 and 9 of 11. Most of the measurements are loose, and a bare face can be far more reactive than a real one.", "doubts": ["The bare oxygen-rich face is far more reactive than a real one, and the lowest way of pairing its oxygens wasn't searched for.", "Some of these results are doubtful; see the notes after them."], "with_the_guest_on_the_face_of_the_wire": {"form": "in place of Al, 2.4 Å beneath the outermost plane of the face of CuAl2", "r²SCAN": {"site_without_the_guest": {"neighbours": "4 Cu at a mean 2.58 Å and 11 Al at a mean 2.99 Å", "Voronoi_volume_A3": 15.1}, "guest_to_neighbours_A": {"Al": [2.61, 2.73, 2.76, 2.79, 2.91, 2.97, 3.01, 3.05, 3.08, 3.11, 3.12], "Cu": [2.62, 2.65, 2.7, 2.76]}, "guest_Voronoi_volume_A3": 14.9, "largest_move_of_the_host_A": 0.17, "change_in_work_function_eV": 0.11, "segregation_energy_eV": -0.03}, "change_in_work_of_separation_eV_per_guest": {"r²SCAN": 0.1, "PBEsol": 0.09, "RPBE": 0.13}, "at_this_coverage": {"r²SCAN": {"J_m2": 0.01, "percent_of_the_clean_work": 0.3}}, "agreement": "The methods agree on the sign. In r²SCAN, PBEsol and RPBE it raises the work of this parting, which may not be the easiest. They span 0.04 eV, or 31% of the largest."}, "with_the_guest_on_the_face_of_the_other_material": "No value is given. That parting may be the easier one.", "notes_on_the_results": {"doubts": ["In r²SCAN, PBEsol and RPBE, on the faces, the cell without the guest is magnetic, and the guest can change its moments.", "The clean CuAl2 parts more easily within itself, so this isn't where the joint would break, and its own atoms may also gain by staying on the other face.", "So its faces are metastable, and the value of a guest that disturbs them is unsure by up to about 2.6 eV."]}}, "structure": {"about": "The lowest form at the interface, relaxed in r²SCAN, in Å, from the guest outwards. The interface is normal to z.", "cell": [[6.001, 6.001, 0.0], [-12.001, 6.001, 0.0], [0.117, 0.661, 22.618]], "atoms": "W 0.00 0.00 0.00; Cu -1.10 -2.06 -1.11; Cu 2.18 0.95 1.03; Cu 2.07 1.03 -1.30; Al -1.93 1.82 0.10; Al 0.99 -1.09 -2.26; Cu -1.04 -1.94 1.56; Al 0.95 -0.74 2.45; Al 0.30 1.87 2.07; Al -0.07 1.86 -2.29; Al -1.95 -0.01 -2.21; Al 0.87 -2.89 0.08; Al -2.89 -0.84 0.29; Al 2.86 -1.07 -0.15; Al 1.19 3.13 -0.18; O 0.59 0.84 3.62; Al -2.54 -0.54 3.04; Cu -1.00 3.79 1.25; Cu -1.03 -2.05 -3.55; Cu -1.04 3.98 -1.15; Cu 2.04 1.02 -3.67; Cu -4.10 1.02 -0.93; Al 3.63 -0.16 2.50; O -1.88 1.03 3.86; Al -2.50 2.43 2.77; Al 0.11 -0.15 -4.52; Al 4.10 1.96 0.00; Cu -4.18 1.09 1.60; Al 0.00 -4.00 -2.40; Al 1.29 -3.37 2.99; Al 4.08 0.09 -2.41; Al 3.11 2.67 2.46; Al 2.93 -2.91 -2.44; Al -3.06 -2.93 -2.41; Al -3.09 3.05 -2.23; Si -0.53 0.87 4.80; Al -1.90 1.79 -4.42; Cu -3.99 0.97 -3.37; Cu 1.88 -4.88 1.14; O 3.72 1.27 3.72; Cu 2.02 -4.92 -1.23; Cu 4.98 -1.95 -1.12; Cu -1.06 3.99 -3.63; Cu 5.05 -1.72 1.35; Al 3.96 -3.89 0.08; Al 1.03 3.06 -4.53; Al -4.89 -1.48 2.23; O -0.40 -0.53 5.57; Al -5.03 -1.03 -2.29; Al 2.90 -1.01 -4.73; Al -3.01 -1.01 -4.72; O -3.20 -1.02 4.63; Al -2.98 5.05 0.15; Al -4.98 3.15 0.15; Al 0.89 -3.05 -5.01; Al 6.00 0.11 -0.10; O -2.36 3.78 4.07; O 2.85 -3.65 3.95; Al -1.34 5.09 3.22; Al -6.17 0.01 0.22; O -0.48 2.11 5.80; O -1.19 -3.04 5.38; Cu 4.97 -1.97 -3.58; Cu 2.02 -4.97 -3.62; Cu -1.09 -1.94 -6.11; Al 3.90 2.07 -4.81; Al 3.72 -4.70 2.63; Si -0.74 -1.87 6.40; Al -1.05 0.56 -6.61; Al -6.13 1.94 -2.19; Cu 1.10 -0.88 -6.76; O 3.55 -1.79 5.68; Al -5.61 2.89 2.90; O -5.70 -1.14 3.95; Si -4.67 -0.85 5.19; Si 4.94 1.48 4.80; Cu -0.76 2.99 -6.41; Al 6.64 -0.20 2.70; Cu -4.05 0.99 -5.86; Si 3.98 -3.23 5.07; Al -5.03 2.94 -4.48; Al 3.97 -3.90 -4.87; Si -3.66 4.18 4.99; Al -3.12 4.94 -4.68; Al 7.05 -1.01 -2.36; Al 5.93 0.15 -4.60; O 6.31 1.28 3.91; O 0.61 -2.40 7.13; Si 0.28 2.88 7.01; Al -6.12 0.15 -4.57; O 5.37 -3.35 4.30; O -5.01 0.63 5.76; O 1.05 4.14 6.41; Cu 3.30 0.27 -6.98; O -3.88 2.96 6.00; O 4.91 0.40 5.99; Al 1.19 1.54 -7.58; O -1.88 -1.55 7.48; O 1.35 1.85 7.62; Si 4.16 -0.79 6.80; Al 2.92 -2.52 -7.03; Cu -2.86 -0.58 -7.48; Cu 5.04 -1.64 -6.05; O -3.10 0.84 7.53; Cu 1.98 -5.11 -6.11; Si -4.33 1.63 6.81; O 7.19 -1.56 3.85; Al -7.96 0.03 -2.36; O 3.03 -0.16 7.77; Al -4.77 -1.73 -6.84; O 4.02 -4.31 6.28; Cu 5.37 1.44 -6.61; O -3.39 5.54 5.79; Al -2.44 -3.18 -7.77; Cu -2.62 4.58 -7.03; Si -2.58 -0.42 8.41; O -0.79 3.37 8.10; Si 2.21 0.95 8.63; Al -2.26 2.29 -8.39; Si 1.09 -3.49 8.23; Al -4.64 3.35 -7.03; Al 0.96 -3.87 -8.21; O 1.83 -4.76 7.59; Al 1.07 -0.76 -9.28; Si 3.13 -5.46 6.95; O 5.24 -1.63 7.65; O 0.72 1.17 -9.38; Al -5.65 0.85 -7.65; O -1.47 0.15 9.44; O 1.16 0.24 9.65; O -2.88 0.84 -9.29; O -5.36 2.10 7.94; O 2.08 -2.69 9.22; O 0.55 -2.69 -9.53; Al 3.73 -5.03 -7.80; Cu 5.12 -3.04 -8.03; O -3.76 -1.20 9.20; Al 5.80 -0.44 -8.20; O -2.01 5.72 8.02; O -2.10 -2.74 -9.45; O 3.23 1.90 9.44; O -1.16 2.99 -9.67; Si -1.40 4.59 9.00; Si -0.25 0.54 10.39; O 2.53 -0.61 -10.15; Si 0.05 2.23 -10.44; Si -0.85 -2.53 -10.39; O 5.00 -1.42 -9.45; Si 5.80 -2.74 8.68; O 5.79 1.85 8.93; Cu -6.65 -1.34 -8.43; O -5.46 0.34 -9.36; O -0.43 -0.96 -10.80; O -2.60 3.99 9.90; O 4.58 -3.52 9.42; O -0.36 2.07 10.87; Si -4.20 0.78 -10.24; Si 3.30 -2.97 10.26; O -0.95 -2.63 10.83; Si 4.70 1.96 10.10; Si 3.97 -1.07 -10.65; Si -4.72 -0.89 10.47; O 1.14 3.28 -11.02; O 6.97 0.58 -9.31; O 3.85 -1.64 10.95; O -6.24 -0.74 9.91; O -4.05 0.43 11.10; O -4.32 2.27 -10.86; O 6.77 -1.92 9.67; Si 2.26 -5.86 -10.27; Si -4.00 4.12 10.71; O 4.85 0.77 11.15; O 2.60 -4.67 -11.30; O -8.50 -0.03 -9.27; O 7.86 -1.16 -11.11"}, "run_times": ["relaxations with the learned potential PET-MAD, which propose the guest's sites, 3 runs (96 to 175 atoms): 62 to 846 s each on 16 vCPUs (AMD EPYC, Intel Xeon).", "r²SCAN relaxation, 9 runs (96 to 175 atoms): 90 to 936 s each on 8 vCPUs (AMD EPYC, Intel Xeon).", "r²SCAN single point, with a search for lower electronic states, in the DFT code (96 atoms): 303 s on 8 vCPUs (AMD EPYC).", "r²SCAN single point, with a search for lower electronic states, in the DFT code (96 atoms): 374 s on 16 vCPUs (Intel Xeon).", "PBEsol stresses of the perfect crystal, for its lattice, in the DFT code (6 atoms): 51 s on 16 vCPUs (AMD EPYC).", "PBEsol single point, with a search for lower electronic states, in the DFT code, 2 runs (96 atoms): 140 to 571 s each on 8 vCPUs (AMD EPYC, Intel Xeon).", "RPBE stresses of the perfect crystal, for its lattice, in the DFT code (6 atoms): 49 s on 16 vCPUs (AMD EPYC).", "RPBE single point, with a search for lower electronic states, in the DFT code, 2 runs (96 atoms): 136 to 276 s each on 8 vCPUs (AMD EPYC).", "r²SCAN relaxation, 8 runs (175 atoms): 372 to 1,602 s each on 16 vCPUs (AMD EPYC, Intel Xeon, Intel Xeon Platinum 8488C).", "r²SCAN single point, with a search for lower electronic states, in the DFT code, 13 runs (175 atoms): 33 to 118 s each on one H100.", "PBEsol single point, with a search for lower electronic states, in the DFT code, 3 runs (175 atoms): 25 to 56 s each on one H100.", "PBEsol single point, with a search for lower electronic states, in the DFT code, 2 runs (175 atoms): 20 to 58 s each on one H200.", "RPBE single point, with a search for lower electronic states, in the DFT code, 4 runs (175 atoms): 26 to 67 s each on one H100.", "r²SCAN relaxation (175 atoms): 36 s on one H200.", "r²SCAN relaxation, 7 runs (175 atoms): 32 to 45 s each on one H100.", "RPBE single point, with a search for lower electronic states, in the DFT code (175 atoms): 57 s on one H200."]}